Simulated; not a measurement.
{"property": "XPS core-level shifts at a defect", "host": "Hf₀.₅Zr₀.₅O₂ in hafnia's polar orthorhombic form, with Hf and Zr in alternate (001) planes", "formula": "HfZrO4", "space_group": "Pc", "defect": "C on a site of O next to N on a site of O", "symbol": "C_O–N_O(+1)", "charge": 1, "series": ["Core-level shifts of C in Hf₀.₅Zr₀.₅O₂ in hafnia's polar orthorhombic form, with Hf and Zr in alternate (001) planes", "Core-level shifts of N in Hf₀.₅Zr₀.₅O₂ in hafnia's polar orthorhombic form, with Hf and Zr in alternate (001) planes", "Core-level shifts of the host's atoms around a guest on a site of O next to N on a site of O in Hf₀.₅Zr₀.₅O₂ in hafnia's polar orthorhombic form, with Hf and Zr in alternate (001) planes"], "method": "Every value is calculated by DFT, and not measured, in the plane-wave PAW program VASP 6.6.1. The cell has 144 sites, on a lattice from r²SCAN in our DFT code, with one mean-value k-point, a cutoff of 410 eV and the PAW files C, Hf_sv_GW, N, O and Zr_sv. The start is the lowest state of this charge in an earlier search of many sites, shapes and spins, in r²SCAN and HSE06. Its relaxation is in the meta-GGA r²SCAN, as a closed shell. That state's bonds, charges and core levels are used to choose at most three atoms, within 5.5 Å of the defect. On that structure, r²SCAN, the screened hybrid HSE06 and the GGA PBEsol give each one's binding energy as the difference of two total energies (ΔSCF), without and with a whole core hole. Its electron leaves the cell, the valence electrons relax, and the atoms and the other core electrons are held. The hole has no spin, and there is no spin–orbit coupling. Such an energy holds a constant of the PAW file, so only its shift is given, from a reference in the same supercell. Our own code aligns each cell with the perfect one by its far atoms' core levels, and takes out the potential of a charged defect's images, as Kumagai and Oba's point charges (Phys. Rev. B 89, 195205) in the crystal's calculated static permittivity. Bader charges are from critic2, with the smooth valence density summed in the whole density's basins, so they can differ from all-electron ones. The warm-ups start from neutral atoms' density, which in a charged cell draws a harmless warning from VASP's mixer (BRMIX).", "definitions": "A positive shift is to a higher binding energy. It's that between two peaks of one sample, with one Fermi level, in the limit of few defects. A defect that moves the Fermi level also moves all the peaks together, which isn't counted. A charged defect's own potential is counted, with no screening by free carriers or by a nearby defect of the other sign. The initial-state part is from the Kohn–Sham core level in the ground state, and the screening part is the rest, which is negative where the electrons screen the hole better than at the reference. The final state is the one that an SCF with a closed shell reached, and there are no satellites, widths or intensities. Few atoms lie beside a dilute defect, so a shift doesn't show that its peak could be seen. A small v is a vacancy.", "lab_check": "This method missed its lab check, whose mark was a mean miss of 25%. On 36 shifts of a host's atom with one or two known bonds changed, r²SCAN's mean miss was 0.63 eV, or 56% of the measured shifts' mean size (59% in HSE06 and 52% in PBEsol). Of the 34 that were measured at 0.3 eV or more, it gave 33 the right sign and 1 almost no shift, but it gave the smaller shift of Si–H in silicon the wrong sign. All are lines of O, C, Si, Ge or As, so no metal's line was checked, and none was measured at a lone defect in a bulk crystal. They are of the same bond at a surface, at an interface or in a film, where its strain, screening and charge differ. Our shift was too large in 13 of the 14 where our defect was charged (mostly O–H), and too small in 15 of the 22 where it was neutral. On 6 shifts between two forms of a guest, mostly in heavily doped or implanted samples, r²SCAN's mean miss was 2.55 eV (89%), with every sign right. Most of that miss is from two shifts in SiO₂ between forms of opposite charge, which it made about 2.5 times too large.", "known_error": "In our tests in r²SCAN, a cell about twice as large moved 35 shifts at 16 charged defects by a mean 0.02 eV (1.5% of their mean size) and at most 0.08, and 12 shifts at 6 neutral ones by a mean 0.04 eV (6%) and at most 0.15, at a deep defect in silicon. A cutoff of 600 eV with harder PAW files for the light elements moved 20 shifts by a mean 0.01 eV (0.7%). Like atoms' core levels in the perfect cells differ by up to 0.04 eV, and mostly by under 0.01, so a shift of under 0.1 eV means little. Searching 61 defects again, with three times the random moves, found a lower state at 7 of their 183 stable charges (4%).", "lines": [{"line": "C 1s", "atom": "C1", "which": "the defect's own C", "neighbours_in_r²SCAN": "1 N at 1.32 Å, 2 Zr at 2.20 to 2.23 Å and 2 Hf at 2.52 to 2.88 Å", "Bader_charge_in_r²SCAN_e": -0.14, "against": "the line of C_O(-2) in the same crystal", "shift_eV": {"r²SCAN": 4.72, "HSE06": 4.91, "PBEsol": 4.4}, "agreement_between_methods": "The three methods agree on the sign. They span 0.51 eV, or 11% of their mean size.", "parts_in_r²SCAN_eV": {"initial_state": 4.33, "screening": 0.39}, "alignment_and_images_included_in_r²SCAN_eV": 0.41, "reference_sites_in_r²SCAN": [{"neighbours": "2 Hf at 2.09 to 2.15 Å, 2 Zr at 2.10 to 2.13 Å and 3 O at 2.63 to 2.64 Å", "Bader_charge_e": -1.77}]}, {"line": "N 1s", "atom": "N2", "which": "the defect's own N", "neighbours_in_r²SCAN": "1 C at 1.32 Å, 2 Zr at 2.17 to 2.22 Å and 2 Hf at 2.39 to 2.71 Å", "Bader_charge_in_r²SCAN_e": -1.57, "against": "the line of N_O(-1) in the same crystal", "shift_eV": {"r²SCAN": 2.84, "HSE06": 2.89, "PBEsol": 2.71}, "agreement_between_methods": "The three methods agree on the sign. They span 0.18 eV, or 6% of their mean size.", "parts_in_r²SCAN_eV": {"initial_state": 2.64, "screening": 0.2}, "alignment_and_images_included_in_r²SCAN_eV": 0.27, "reference_sites_in_r²SCAN": [{"neighbours": "2 Hf at 2.09 to 2.18 Å, 2 Zr at 2.10 to 2.17 Å and 4 O at 2.57 to 2.69 Å", "Bader_charge_e": -1.66}]}, {"line": "Zr 3d", "atom": "Zr3", "which": "the Zr whose bonds the defect changes most, or one of several such, which is on or near a site of its own, 2.2 Å from the nearest part of the defect", "neighbours_in_r²SCAN": "5 O at 2.04 to 2.28 Å, 1 N at 2.17 Å and 1 C at 2.20 Å", "Bader_charge_in_r²SCAN_e": 2.49, "against": "the line of Zr in the perfect crystal", "note": "With the hole the far atoms feel only part of the charge that they do of a hole in the perfect crystal (70% in PBEsol). So some charge may have fallen towards that hole, or another final state may lie close by, and this shift is less sure.", "shift_eV": {"r²SCAN": -1.16, "HSE06": -1.23, "PBEsol": -1.06}, "agreement_between_methods": "The three methods agree on the sign. They span 0.17 eV, or 15% of their mean size.", "parts_in_r²SCAN_eV": {"initial_state": -0.87, "screening": -0.29}, "alignment_and_images_included_in_r²SCAN_eV": 0.14, "reference_sites_in_r²SCAN": [{"neighbours": "7 O at 2.04 to 2.26 Å", "Bader_charge_e": 2.67}]}], "structure_in_r²SCAN": {"shape": "One C lies 0.77 Å from a 4-fold site of O, with 1 N at 1.32 Å, 2 Zr at 2.20 to 2.23 Å, 2 Hf at 2.52 to 2.88 Å and 5 O at 2.58 to 2.85 Å. One N lies 0.52 Å from a 4-fold site of O, with 1 C at 1.32 Å, 2 Zr at 2.17 to 2.22 Å, 2 Hf at 2.39 to 2.71 Å and 4 O at 2.70 to 2.80 Å. Those two atoms are 1.32 Å apart. Of the host's other atoms, these have drawn together: Zr–O from 3.23 to 2.62 Å. The site of O that holds C is of kind 1 of 4, which has 2 Hf at 2.12 to 2.24 Å and 2 Zr at 2.15 to 2.26 Å in the perfect crystal. The site of O that holds N is of kind 2 of 4, which has 2 Hf at 2.13 to 2.25 Å and 2 Zr at 2.13 to 2.26 Å in the perfect crystal.", "largest_force_eV_per_Å": 0.03, "triplet_above_the_closed_shell_at_this_structure_and_k_point_eV": 1.2, "nearest_and_most_shifted_atoms": {"columns": "atom, x, y and z (Å from the defect's middle), Bader charge (e), and initial-state shift (eV; C 1s, Hf 4f, N 1s, O 1s and Zr 3d) from its own site in the perfect crystal, or for one of the defect's own atoms from its reference", "rows": ["C1 0.126 0.093 -0.640 -0.14 +4.33", "N2 -0.125 -0.093 0.640 -1.57 +2.64", "Zr3 -1.730 1.157 -0.125 +2.49 -0.87", "Zr4 1.386 -1.609 0.062 +2.52 -0.50", "Hf5 -1.209 -1.367 2.343 +2.67 +0.40", "Hf6 1.468 0.943 -2.589 +2.62 +0.31", "O7 1.927 1.930 -0.813 -1.29 +0.31", "O8 -0.580 -2.397 -0.876 -1.32 +0.18", "O9 0.523 -2.439 1.799 -1.32 +0.24", "Hf10 1.533 1.058 2.449 +2.63 +0.11", "O11 2.545 -0.341 1.224 -1.34 +0.19", "O12 -2.819 -0.374 1.164 -1.34 +0.12", "O13 2.773 -0.415 -1.374 -1.34 +0.05", "O14 -2.554 -0.363 -1.408 -1.35 +0.11", "O15 -0.735 2.801 -0.806 -1.32 +0.05", "O16 0.054 -0.012 3.488 -1.36 +0.29", "O17 -0.150 -0.046 -3.691 -1.35 +0.31", "O18 3.072 -2.965 1.547 -1.35 +0.34", "O19 -2.105 -3.087 -3.412 -1.30 +0.32"]}, "references": {"C_O(-2)": "One C lies on a 4-fold site of O, with 2 Hf at 2.09 to 2.15 Å, 2 Zr at 2.10 to 2.13 Å and 3 O at 2.63 to 2.64 Å. The site of O that holds C is of kind 1 of 4, which has 2 Hf at 2.12 to 2.24 Å and 2 Zr at 2.15 to 2.26 Å in the perfect crystal.", "N_O(-1)": "One N lies on a 4-fold site of O, with 2 Hf at 2.09 to 2.18 Å, 2 Zr at 2.10 to 2.17 Å and 4 O at 2.57 to 2.69 Å. The site of O that holds N is of kind 1 of 4, which has 2 Hf at 2.12 to 2.24 Å and 2 Zr at 2.15 to 2.26 Å in the perfect crystal."}, "primitive_cell_Å": ["0.0000 5.0511 0.0000", "-0.0077 0.0000 5.0781", "5.2654 0.0000 -0.0080"], "supercell_matrix": [[-2, 1, -1], [1, -2, -1], [-1, -2, 1]], "nearest_image_Å": 12.5}, "run_times": ["r²SCAN relaxation in VASP, with core levels and a triplet's single point, 3 runs (144 atoms): 993 to 1,362 s each on 16 vCPUs (AMD EPYC, Intel Xeon).", "r²SCAN relaxation of the perfect cell in VASP, with core levels (144 atoms): 748 s on 16 vCPUs (AMD EPYC).", "r²SCAN single point in VASP, and its Bader charges in critic2, 4 runs (144 atoms): 243 to 341 s each on 16 vCPUs (AMD EPYC).", "r²SCAN single points without a core hole and with each, in VASP, from a semilocal warm-up, 5 runs (144 atoms): 450 to 1,071 s each on 16 vCPUs (AMD EPYC, Intel Xeon).", "HSE06 single point without a core hole, in VASP, from a semilocal warm-up, 4 runs (144 atoms): 1,276 to 1,927 s each on 16 vCPUs (AMD EPYC).", "HSE06 single point with a core hole, in VASP, from a semilocal warm-up, 10 runs (144 atoms): 953 to 1,742 s each on 16 vCPUs (AMD EPYC, Intel Xeon).", "PBEsol single points without a core hole and with each, in VASP, from a semilocal warm-up, 5 runs (144 atoms): 316 to 577 s each on 16 vCPUs (AMD EPYC).", "PBEsol single point without a core hole, in VASP, from a semilocal warm-up (144 atoms): 122 s on 16 vCPUs (AMD EPYC)."]}